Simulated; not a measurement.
{"formula": "Sr(OH)2", "space_group": "Pnma", "property": "relaxed structure and ground state", "method": {"name": "vdW-DF2", "program": "VASP 6.6.1", "in_general": "The crystal is relaxed with density functional theory in VASP, a plane-wave PAW code, using vdW-DF2, a nonlocal van der Waals functional, with spin. DFT starts from a learned potential's guess (PET-MAD or PET-OMat) where that lies near the starting structure, and from the starting structure too where the guess goes far. A few collinear magnetic orders are tried wherever a moment survives, and the relaxation keeps the starting symmetry unless such an order lowers it. All this is at 0 K, for perfectly ordered crystals, without zero-point energy, spin–orbit coupling or a Hubbard U. VASP gives the energies, forces and stresses, and our own optimiser moves the atoms and the cell, with the stress corrected for the finite cutoff."}, "values": {"volume_Å3_per_atom": 12.61, "density_g_per_cm3": 3.2, "formation_energy_eV_per_atom": -1.99, "band_gap_eV": 3.78, "least_direct_gap_eV": 3.91, "magnetic_order": "none"}, "structure": {"cell": {"a": 10.138, "b": 3.999, "c": 6.22}, "sites": [["Sr", "4c", 0.1605, 0.25, 0.0956], ["O", "4c", 0.368, 0.25, 0.8616], ["O", "4c", 0.3967, 0.25, 0.3463], ["H", "4c", 0.411, 0.25, 0.1913], ["H", "4c", 0.4637, 0.25, 0.8695]], "relaxed_in": "vdW-DF2", "starting_structure": "a calculated one from the Materials Project", "before_relaxation": {"space_group": "Pnma", "cell": {"a": 9.838, "b": 3.913, "c": 6.011}, "sites": [["Sr", "4c", 0.1595, 0.25, 0.1024], ["O", "4c", 0.3752, 0.25, 0.8731], ["O", "4c", 0.3937, 0.25, 0.3457], ["H", "4c", 0.4079, 0.25, 0.1849], ["H", "4c", 0.4735, 0.25, 0.8713]]}}, "notes_on_the_results": {"notes": ["Relaxed Sr(OH)₂: space group Pnma, 20 atoms in the primitive cell, 12.61 Å³ per atom, 3.20 g/cm³", "Neighbours: Sr has 7 O at 2.56 to 2.86 Å. O1 has 1 H at 0.97 Å and 3 Sr (1 at 2.56 and 2 at 2.61 Å). O2 has 1 H at 0.97 Å and 4 Sr (2 at 2.60, 1 at 2.70 and 1 at 2.86 Å). H1 has 1 O at 0.97 Å, and faces 1 O at 2.10 Å (O–H···O 159°). H2 has 1 O at 0.97 Å, and faces 2 O at 2.79 Å (O–H···O 119°, beyond van der Waals contact). The shortest Sr–Sr distance is 4.00 Å.", "Formation energy: −1.990 eV per atom, from fcc Sr (space group Fm-3m), O₂ molecules and H₂ molecules.", "Magnetism: no moments survive from a start with parallel spins.", "Band gap (vdW-DF2): 3.78 eV, indirect, from the zone-boundary point k = (0, 0, 0.5) to Γ. The least direct gap is 3.91 eV, at Γ. Here k is in the reciprocal axes of the conventional cell."]}, "run_times": {"this_calculation": ["VASP, vdW-DF2 single point, 2 runs (20 atoms): 40 s (24 k-points, spin-polarised, light settings) and 67 s (96 k-points) on 32 vCPUs.", "The learned potential PET-OMat, finite-difference Hessian to precondition DFT's relaxation (20 atoms): 19 s on 4 vCPUs (Intel Xeon).", "VASP, vdW-DF2 relaxation (20 atoms, 24 k-points, 5 steps): 4.6 min on 32 vCPUs (AMD EPYC).", "VASP, vdW-DF2 single point with band energies (20 atoms, 36 k-points, bands at 100 k-points): 3.1 min on 32 vCPUs (Intel Xeon).", "Together these used 5.1 vCPU-hours."]}}